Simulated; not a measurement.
{"formula": "W5B21", "space_group": "P6_3/m", "property": "relaxed structure and ground state", "method": {"name": "rev-vdW-DF2", "program": "VASP 6.6.1", "in_general": "The crystal is relaxed with density functional theory in VASP, a plane-wave PAW code, using rev-vdW-DF2, a nonlocal van der Waals functional, with spin. DFT starts from a learned potential's guess (PET-MAD or PET-OMat) where that lies near the starting structure, and from the starting structure too where the guess goes far. A few collinear magnetic orders are tried wherever a moment survives, and the relaxation keeps the starting symmetry unless such an order lowers it. All this is at 0 K, for perfectly ordered crystals, without zero-point energy, spin–orbit coupling or a Hubbard U. VASP gives the energies, forces and stresses, and our own optimiser moves the atoms and the cell, with the stress corrected for the finite cutoff.", "caveats": ["The compound usually called WB₄ is really about WB₄.₂, with triangles of B in place of a third of the W on one site, at random. This is an ordered model of it. Stoichiometric WB₄, made under high pressure, is calculated apart."]}, "structure": {"cell": {"a": 8.981, "c": 6.359}, "sites": [["W", "2a", 0, 0, 0.25], ["W", "2c", "1/3", "2/3", 0.25], ["W", "6h", -0.0013, 0.3351, 0.25], ["B", "6h", 0.5474, 0.3363, 0.25], ["B", "12i", 0.1109, 0.2226, 0.0019], ["B", "12i", 0.1108, 0.5538, -0.0051], ["B", "12i", 0.2197, 0.4437, -0.0038]], "relaxed_in": "rev-vdW-DF2", "starting_structure": "a guess, made by ordering the partly filled sites of the structure that Lech et al. measured in 2015", "before_relaxation": {"space_group": "P6_3/m", "cell": {"a": 9.008, "c": 6.336}, "sites": [["W", "2a", 0, 0, 0.25], ["W", "2c", "1/3", "2/3", 0.25], ["W", "6h", 0, 0.3333, 0.25], ["B", "6h", 0.5479, 0.3333, 0.25], ["B", "12i", 0.1106, 0.2211, 0], ["B", "12i", 0.1122, 0.5561, 0], ["B", "12i", 0.2228, 0.4455, 0]]}}, "values": {"volume_Å3_per_atom": 8.54, "density_g_per_cm3": 8.57, "formation_energy_eV_per_atom": -0.221, "band_gap_eV": 0.0, "magnetic_order": "none"}, "notes_on_the_results": {"notes": ["Relaxed W₅B₂₁: space group P6_3/m, 52 atoms in the primitive cell, 8.54 Å³ per atom, 8.57 g/cm³", "Neighbours: W1 and W2 have 12 B at 2.34 to 2.37 Å and 3 W at 2.99 to 3.02 Å. W3 has 14 B at 2.32 to 2.63 Å and 2 W at 2.99 and 3.02 Å. B1 has 6 B (2 at 1.81, 2 at 1.84 and 2 at 1.88 Å) and 2 W at 2.58 and 2.63 Å. B2 has 3 B (1 at 1.72 and 2 at 1.73 Å) and 4 W at 2.34 to 2.37 Å. B3 and B4 have 4 B at 1.70 to 1.84 Å and 3 W at 2.32 to 2.37 Å.", "Formation energy: −0.221 eV per atom, from bcc W (space group Im-3m) and α-rhombohedral B (space group R-3m).", "Magnetism: no moments survive from a start with parallel spins.", "Band gap (rev-vdW-DF2): none, so it is a metal. The density of states at the Fermi level, averaged over about 0.1 eV, is 0.12 per eV per atom."]}, "run_times": {"this_calculation": ["The learned potential PET-MAD, first guess at the structure, which DFT may not use (52 atoms): 17 s on 4 vCPUs (Intel Xeon).", "VASP, rev-vdW-DF2 single point, 2 runs (52 atoms): 7.4 min (12 k-points, spin-polarised, light settings) and 8.0 min (175 k-points) on 32 vCPUs.", "The learned potential PET-OMat, finite-difference Hessian to precondition DFT's relaxation (52 atoms): 13 s on 4 vCPUs (AMD EPYC).", "VASP, rev-vdW-DF2 relaxation (52 atoms, 80 k-points, 5 steps): 17 min on 32 vCPUs (Intel Xeon).", "VASP, rev-vdW-DF2 single point with band energies (52 atoms, 150 k-points, bands at 54 k-points): 14 min on 32 vCPUs (Intel Xeon).", "Together these used 25 vCPU-hours."]}}